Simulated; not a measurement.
{"formula": "AlN", "space_group": "P6_3mc", "property": "point defect", "of": {"defect": "Si on N's site", "site": ["N", "2a", 0, 0, 0.3105]}, "method": {"name": "r²SCAN supercell at one k-point, searched from several starting structures in PBEsol, corrected for its size, and set against HSE06's band edges", "program": "VASP 6.6.1, with our DFT code for the band edges and the permittivity, and pydefect 0.10.1 for the correction", "known_error": "Twenty-four acceptors' levels were 0.26 eV from measured ones on average, and mostly too deep; formation energies were 0.5 eV off for Schottky and Frenkel pairs, nearly all in halides, and a like calculation of neutral oxygen vacancies was 0.8 eV off."}, "notes": ["Aligned by the mean electrostatic potential, HSE06's valence-band top lies 0.67 eV below r²SCAN's, and its conduction-band bottom 0.02 eV below r²SCAN's, whose gap is 4.66 eV with the supercell's settings. Unless it is said below, a deep level stays put while those edges move, so its depth changes by that edge's shift.", "N₂ is taken as no richer than at 1000 K and 1 bar, and all else is at 0 K.", "The remaining notes are on the crystal's structure and ground state.", "A crystal with this formula and space group has been made, but this one began from another, predicted structure, and needn't have the same arrangement of atoms.", "The gap in r²SCAN is typically 20 to 30% too narrow, by our tests."], "values": {"host_band_gap_eV": 5.31, "stable_charges": [3, 2, 1, 0, -1], "further_charges_may_be_stable": true, "transition_levels": [{"charges": "+3/+2", "above_valence_band_eV": 1.35, "below_conduction_band_eV": 3.96}, {"charges": "+2/+1", "above_valence_band_eV": 2.04, "below_conduction_band_eV": 3.26}, {"charges": "+1/0", "above_valence_band_eV": 2.04, "below_conduction_band_eV": 3.26}, {"charges": "0/-1", "above_valence_band_eV": 3.17, "below_conduction_band_eV": 2.14}], "formation_energy_with_fermi_level_at_valence_band_top_eV": {"+3": 0.46, "+2": 1.81, "+1": 3.85, "0": 5.9, "-1": 9.06}, "formation_energy_with_fermi_level_in_mid_gap_eV": 5.9, "growth_for_these_energies": {"favours_the_defect": "most", "chemical_potentials_from_elements_at_0_K_eV": {"Si": 0.0, "N": -3.24}, "in_equilibrium_with": ["elemental Al", "elemental Si"]}, "unpaired_electrons": {"+3": 0, "+2": 1, "+1": 0, "0": 1, "-1": 0}, "capture_of_a_carrier": {"charge_before": -1, "captures": "hole", "zero_phonon_line_eV": 3.17, "relaxation_energy_eV": 0.67, "mean_phonon_energy_meV": 77, "huang_rhys_factor": 8.7, "classical_barrier_to_nonradiative_capture_eV": 2.35, "emission_peak_if_radiative_eV": 2.5, "emission_width_at_300_K_eV": 0.56}}, "structure": {"cell": {"a": 3.097, "c": 10.034}, "sites": [["Al", "2a", 0, 0, 0], ["Al", "2b", "1/3", "2/3", 0.2489], ["N", "2a", 0, 0, 0.3105], ["N", "2b", "1/3", "2/3", 0.0605]], "relaxed_in": "r²SCAN", "starting_structure": "a calculated one from the Open Quantum Materials Database"}, "ground_state": {"method": "r²SCAN", "program": "our DFT code", "energy_above_hull_meV_per_atom": 13, "magnetic_order": "none"}, "notes_on_the_results": {"notes": ["Charges from +3 to −1 were calculated, in a supercell of 96 atoms whose images lie 10.0 Å apart. There, at one mean-value k-point, away from Γ, VASP relaxed 16 defect structures with PBEsol, and then, with r²SCAN, the best at each charge that the defect held. A relaxation stops, often at its first step in the second functional, once it is predicted to gain under 4 meV more in the first or 8 meV in the second, and that gain is counted. One that runs out of steps may have up to 50 meV left. The size correction (after Kumagai and Oba) uses a static permittivity of 7.9 to 8.5 by axis. Of two sites it is on the one that is lowest at a charge of −1, by 0.19 eV in PBEsol. Its other charges were started only there, and on another site its levels may differ.", "At a charge of −1, it has 4 Al at 2.19 Å, where N had 4 Al at 1.89 Å. At a charge of 0, with one unpaired electron and 42% of the atoms' spin on one Si, it has 4 Al at 2.20 to 2.25 Å, where N had 4 Al at 1.89 Å. At a charge of +1, it has 1 N at 2.22 Å and 4 Al at 2.25 to 2.46 Å, where N had 4 Al at 1.89 Å, and lies 0.6 Å off the site, and one Al atom has moved 0.8 Å away from the defect's site. At a charge of +2, with one unpaired electron and 42% of the atoms' spin on one Si, it has 1 N at 2.05 Å and 3 Al at 2.28 to 2.36 Å, where N had 4 Al at 1.89 Å (of which 1 Al is now 2.66 Å away), and lies 0.8 Å off the site, and one Al atom has moved 0.9 Å away from the defect's site. At a charge of +3, it has 2 N at 2.02 to 2.07 Å and 2 Al at 2.24 to 2.30 Å, where N had 4 Al at 1.89 Å (of which 2 Al are now 2.73 to 2.77 Å away), and lies 1.1 Å off the site, and one Al atom has moved 1.1 Å away from the defect's site.", "At a charge of −1 the defect can capture a hole from the valence-band top, which frees 3.17 eV. The atoms then move, by 1.3 amu^½ Å in mass-weighted distance, and give 0.67 eV to phonons, so the emission peaks at 2.50 eV. Of that relaxation, 0.22 eV is the correction for the cell's size, mostly for the ions' polarisation beyond it. The motion and its forces are only those within the cell. By the forces that set off that motion, the phonons' mean energy is 77 meV, and so the Huang–Rhys factor is 8.7. That makes the band 0.53 eV wide at half its height in the cold, and 0.56 eV at 300 K. The two states' parabolas cross 2.4 eV up, which is the classical barrier to capture without light. Any error in HSE06's gap passes into these energies. Stiff modes rule the phonons' mean energy, so the Huang–Rhys factor is a lower bound. In our tests in GaN, this method's emission peaks were 0.15 to 0.9 eV too low.", "The size correction reaches 2.3 eV, so the energy at a charge of +3 is less sure. The charge +1 is stable by only 0.01 eV, which is within this method's error, so it may not be stable at all. No charge more positive than +3 was calculated, though it may reach one, so a level may be missing, and the formation energy too high. Only the nearest neighbours are listed, so longer bonds may be left out. HSE06 often makes so wide a gap too narrow, by a few tenths of an eV or, in the widest, by over 2 eV, so levels may lie further from one edge or both than is given, and one just inside the true gap may be missed. The edges' error also passes into the formation energies of charged states, and of those with a shallow or localised carrier.", "The remaining notes are on the crystal's structure and ground state.", "The crystal lies 13 meV per atom above another structure of this formula, a measured one (COD 9008860) in space group P6_3mc too but with its atoms arranged differently."]}, "run_times": {"this_property": ["Our DFT code, r²SCAN single point (8 atoms, 192 k-points): 7 s on 4 vCPUs (AMD EPYC).", "Our DFT code, HSE06 single point (8 atoms, 72 k-points): 8 s on 16 vCPUs (AMD EPYC).", "Our DFT code, r²SCAN single point with band energies (8 atoms, 300 k-points, bands at 4 k-points): 7 s on 4 vCPUs (AMD EPYC).", "Our DFT code, r²SCAN DFPT Γ-point phonons, permittivity and Born charges with their ground state (8 atoms, 192 k-points, further k-points of its own for the field's response): 11 s on 16 vCPUs (AMD EPYC).", "pydefect, finite-size charge corrections, 18 runs: 2 to 3 s each on 4 vCPUs (AMD EPYC), summing to 38 s.", "Its runs, timed or not, include those on the perfect crystal, and any on an element, but not those behind its hull of competing phases."]}}